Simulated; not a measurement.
{"formula": "AgSiF5", "space_group": "C2/c", "property": "effective masses", "method": {"name": "r²SCAN without spin–orbit coupling or phonons, as the bare bands' conductivity masses, averaged over each edge's carriers at 300 K", "program": "The DFT code and BoltzTraP2 26.3.1", "known_error": "We have no test on bands as narrow as its holes', whose masses depend strongly on the functional, and whose real carriers often hop as small polarons, while in our tests the electrons' masses of 12 semiconductors were 8% off HSE06's."}, "notes": ["A carrier's mass is the harmonic mean over directions.", "The distance to the next band is the least at one k-point, among the states within 0.1 eV of the edge.", "Coordinates of k are in the reciprocal axes of the conventional cell.", "The remaining notes are on the crystal's structure and ground state.", "r²SCAN puts Cu's and Ag's filled d levels too high, so such a compound's gap is typically 1 to 2 eV too narrow, and can close."], "values": {"electron_mass_mₑ": 0.63, "electron_masses_by_direction_mₑ": {"at 2° from c": 0.58, "at 2° from the normal to the bc plane": 0.65, "along b": 0.66}, "electron_density_of_states_mass_mₑ": 0.62, "effective_density_of_conduction_states_at_300_K_per_cm3": 1.2e+19, "conduction_bottom_at": "Γ", "distance_to_the_next_conduction_band_eV": 2.96, "hole_mass_mₑ": 21, "hole_masses_by_direction_mₑ": {"at 6° from c": 14, "along b": 22, "at 6° from the normal to the bc plane": 33}, "hole_density_of_states_mass_mₑ": 20, "effective_density_of_valence_states_at_300_K_per_cm3": 2.3e+21, "valence_top_at": "near k = (0.1, 0, 0.34)", "distance_to_the_next_valence_band_eV": 0.0}, "structure": {"cell": {"a": 8.318, "b": 9.614, "c": 6.024, "beta": 126.26}, "sites": [["Ag", "4e", 0, 0.1259, 0.25], ["Si", "4c", 0.25, 0.25, 0], ["F", "4e", 0, 0.6926, 0.25], ["F", "8f", 0.1702, 0.095, 0.0164], ["F", "8f", 0.236, 0.3051, 0.2495]], "relaxed_in": "r²SCAN", "starting_structure": "a calculated one from the Alexandria database"}, "ground_state": {"method": "r²SCAN", "program": "dft", "energy_above_hull_meV_per_atom": 20, "magnetic_order": "none"}, "run_times": {"this_property": ["r²SCAN single point with band energies, 5 runs (14 atoms, 48 k-points): from 7 s (bands at 76 k-points) to 14 s (bands at 294 k-points) on 16 vCPUs (AMD EPYC), summing to 56 s.", "r²SCAN single point with band energies (14 atoms, 48 k-points, bands at 1 k-point): 9 s on 4 vCPUs (AMD EPYC).", "BoltzTraP2, band interpolation and Boltzmann transport (14 atoms, 9 bands, 478 irreducible k-points): 9 s on 4 vCPUs (AMD EPYC).", "Together these used 16 vCPU-minutes."]}}